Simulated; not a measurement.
{"formula": "C11H9Cl2N3O5", "space_group": "P-1", "property": "spin–orbit splittings at the band edges", "method": {"name": "r²SCAN with spin–orbit coupling", "program": "dft", "known_error": "In our tests on 11 semiconductors with no atom heavier than tellurium, r²SCAN's split-off energies were typically 5% under the measured ones (in Carrier and Wei, arXiv:cond-mat/0403409), while its gaps are usually too narrow, and its spin splittings have had only one test against measurement (Sakano et al., arXiv:1205.3005)."}, "notes": ["The bands, and so the gap, were made self-consistent with spin–orbit coupling, with no atom moved.", "The crystal has an inversion, which with time reversal keeps every level twofold, so no band's spins are split.", "Coordinates of k are in the reciprocal axes of the conventional cell.", "The remaining notes are on the crystal's structure and ground state.", "In a crystal of molecules, the gap in r²SCAN+rVV10 was typically 35 to 45% narrower than by G₀W₀ in our tests."], "values": {"r²SCAN_gap_without_the_coupling_eV": 2.52, "r²SCAN_gap_with_the_coupling_eV": 2.52, "valence_top_at": "near k = (0.25, 0.5, 0.25)", "conduction_bottom_at": "near k = (0.08, 0.21, 0.21)", "valence_spin_splitting_meV": 0, "valence_spin_splitting_coefficient_α_eV_Å": 0, "conduction_spin_splitting_meV": 0, "conduction_spin_splitting_coefficient_α_eV_Å": 0}, "structure": {"cell": {"a": 8.563, "b": 9.128, "c": 9.109, "alpha": 71.13, "beta": 70.46, "gamma": 87.09}, "sites": [["C", "2i", 0.1004, 0.325, 0.3245], ["C", "2i", 0.1416, 0.2079, 0.4626], ["C", "2i", 0.1524, 0.4823, 0.2703], ["C", "2i", 0.1993, 0.753, 0.0918], ["C", "2i", 0.1964, 0.2846, 0.5621], ["C", "2i", 0.2156, 0.1974, 0.7112], ["C", "2i", 0.2371, 0.4427, 0.5016], ["C", "2i", 0.2676, 0.0941, 0.4089], ["C", "2i", 0.2769, 0.2701, 0.7944], ["C", "2i", 0.2944, 0.5151, 0.5889], ["C", "2i", 0.3149, 0.4291, 0.7368], ["H", "2i", 0.0302, 0.1318, 0.5433], ["H", "2i", 0.083, 0.5606, 0.0727], ["H", "2i", 0.1404, 0.803, 0.1894], ["H", "2i", 0.1684, 0.8158, 0.9825], ["H", "2i", 0.1863, 0.0733, 0.7586], ["H", "2i", 0.2285, 0.0393, 0.3356], ["H", "2i", 0.2832, 0.0044, 0.5147], ["H", "2i", 0.3335, 0.7623, 0.0624], ["H", "2i", 0.3611, 0.4858, 0.803], ["O", "2i", 0.0136, 0.6396, 0.8769], ["O", "2i", 0.0207, 0.8726, 0.706], ["O", "2i", 0.2256, 0.5363, 0.354], ["O", "2i", 0.4587, 0.3052, 0.2303], ["O", "2i", 0.4502, 0.9242, 0.7058], ["N", "2i", 0.0194, 0.2696, 0.2441], ["N", "2i", 0.1391, 0.5927, 0.1408], ["N", "2i", 0.4388, 0.1656, 0.303], ["Cl", "2i", 0.3166, 0.1578, 0.9707], ["Cl", "2i", 0.3443, 0.7119, 0.5078]], "relaxed_in": "r²SCAN+rVV10", "starting_structure": "a measured one from the Crystallography Open Database"}, "ground_state": {"method": "r²SCAN+rVV10", "program": "dft", "energy_above_hull_meV_per_atom": 477, "magnetic_order": "none"}, "notes_on_the_results": {"notes": ["Without the coupling, neither edge is a threefold level that lies clear of the other bands, so no split-off energy is given.", "The remaining notes are on the crystal's structure and ground state.", "Its volume ends 7% smaller than in the measured structure from which it began. The calculation leaves out thermal and zero-point expansion."]}, "run_times": {"this_property": ["r²SCAN single point, 2 runs (60 atoms): 13 s (18 k-points) and 27 s (64 k-points) on 16 vCPUs (Intel Xeon).", "r²SCAN single point with band energies, 2 runs (60 atoms, 18 k-points): 25 s (bands at 30 k-points) and 80 s (bands at 70 k-points) on 16 vCPUs (Intel Xeon).", "r²SCAN+SOC single point with band energies (60 atoms, 18 k-points, with a search for the band edges over many further k-points): 21 s on 16 vCPUs (AMD EPYC).", "Together these used 44 vCPU-minutes."]}}